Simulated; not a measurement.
{"material": "Ir(111) on TiO₂(001) (anatase structure)", "family": "metal films on oxides and halides", "design": {"metal": "Ir(111)", "substrate": "anatase(001)"}, "interface": "Ir(111) on TiO₂(001) (anatase structure)", "metal_structure": "fcc", "model": "A clean film on a clean face, at 0 K. It is strained to a common cell with at least six of its atoms to a layer, and never to a smaller one or a multiple of that, even where the two lattices match, so it usually meets the face at many different sites. The work of adhesion is the work to part them, or twice the metal's surface energy if that is less. The contact angle follows from it by the Young–Dupré equation.", "method": "r²SCAN+rVV10 with PAW at 450 eV, in the DFT code. The learned potential PET-MAD searched for the face's reconstruction and the film's placing, and DFT relaxed the lowest that it found, with the ceramic's lower half held and the film's outer layers rigid. There is no dipole correction. Each material's crystal and surface energy, and an insulator's band edges, were calculated once beforehand, and aren't among this design's timed runs.", "check_against_measurements": {"summary": "The work of adhesion was compared with published wetting, mostly read at second hand (Harding 1970, Ogino 1973, Li 1992, Gladkikh 2015, and others). Nearly all is of liquid drops, whose works were divided by 0.78, the median ratio of the liquids' measured tensions to the calculated surface energies. On 46 pairs, changes were 0.73 J/m² off, against 0.84 for predicting none, but changes of substrate alone were no better than predicting none, and Fe, Co and Ni on silica came out about 1 J/m² too low. So the least change is supported only for a change of metal. A single contact angle, fitted to all pairs, does better, at 0.60. Pairs that reacted in the laboratory were left out, though some are allowed here, such as Ti on MgO. The angle was not scored, and the height and the barrier are unchecked. Three pairs that were found later, on Y₂O₃ and BaTiO₃, were missed by 0.4 to 0.6 J/m², and leave those figures nearly as they are. Only 16 of the listed crystals were compared, so the rest are unchecked, as are films of Sb, Bi and compounds.", "properties": {"work of adhesion": {"bar": "missed, with an error in a change of 0.73 J/m² where at most 0.45 was allowed, and 73% of signs right where 80% were needed", "least_change_taken_as_resolved": "0.8 J/m²"}}, "failed": {"a work of adhesion's change between two substrates": "an error in a change of 0.68 J/m², against a bar of 0.45 and 0.60 for predicting no change"}}, "known_limit": "The work to part is the strained film's, while the metal's surface energy is the unstrained one. The contact angle, the cap on the work of adhesion and any interface energy therefore mix the two, and may be biased where the strain changes the film's area by over 5%, as it does in this cell. The size of that bias wasn't calculated.", "warnings": ["A barrier below about 1 eV may be no barrier at all, since r²SCAN's Fermi level stops near its own conduction edge, which lies up to 0.8 eV below HSE06's.", "There is no Hubbard U, and no spin unless the metal is a magnet, so electrons that pass to the oxide's cations are poorly described."], "work_of_adhesion_J_per_m2": 1.27, "work_to_part_J_per_m2": 1.27, "work_to_part_before_sides_relax_J_per_m2": 1.79, "work_to_part_by_PET_MAD_J_per_m2": 0.94, "given_back_as_sides_relax_J_per_m2": {"film": 0.17, "ceramic": 0.34}, "contact_angle_degrees": 124, "metal_surface_energy_J_per_m2": 2.91, "ceramic_surface_energy_mean_of_both_faces_J_per_m2": 1.35, "first_layer_above_highest_ceramic_atom_angstrom": 2.1, "first_layer_to_nearest_ceramic_atom": {"Ir–O": {"least_angstrom": 2.09, "mean_angstrom": 2.62, "film_atoms": 12, "film_atoms_near_the_least": 5, "near_means_within_angstrom": 0.35}, "Ir–Ti": {"least_angstrom": 2.63, "mean_angstrom": 3.0, "film_atoms": 12, "film_atoms_near_the_least": 5, "near_means_within_angstrom": 0.35}}, "in_the_top_angstrom_of_a_cell_of_the_bare_face": "2 O and 1 Ti", "area_angstrom2": 71.3, "film_principal_strains": [-0.0153, -0.0525], "angle_as_laid_between_film_shortest_in_plane_bond_and_face_shortest_repeat_degrees": 14.0, "k_mesh": [5, 2, 1], "electron_barrier_with_HSE06_edges_eV": 0.7, "ceramic_HSE06_gap_on_its_mesh_eV": 3.67, "barrier_range_over_the_middle_atoms_eV": 0.3, "barrier_definition": "The bulk's HSE06 conduction edge, lined up on the electrostatic potential at the slab's middle atoms, less the slab's r²SCAN+rVV10 Fermi level. The range is the span of those atoms' line-ups. That span is between single sites of a thin, relaxed slab, and isn't the mean's error. In 173 test designs the innermost atoms alone moved the mean by at most about 0.25 eV.", "bulk_HSE06_and_r2SCAN_edges_seconds_on_16_CPUs": 140, "structure_relaxed_by_PET_MAD": {"cell_angstrom": [[3.776, 3.776, 0.0], [-7.551, 11.327, 0.0], [0.0, 0.0, 28.036]], "elements": ["O", "O", "O", "O", "O", "Ti", "Ti", "Ti", "Ti", "Ti", "O", "O", "O", "O", "O", "O", "O", "O", "O", "O", "Ti", "Ti", "Ti", "Ti", "Ti", "O", "O", "O", "O", "O", "O", "O", "O", "O", "O", "Ti", "Ti", "Ti", "Ti", "Ti", "O", "O", "O", "O", "O", "O", "O", "O", "O", "O", "Ti", "Ti", "Ti", "Ti", "Ti", "O", "O", "O", "O", "O", "Ir", "Ir", "Ir", "Ir", "Ir", "Ir", "Ir", "Ir", "Ir", "Ir", "Ir", "Ir", "Ir", "Ir", "Ir", "Ir", "Ir", "Ir", "Ir", "Ir", "Ir", "Ir", "Ir", "Ir", "Ir", "Ir", "Ir", "Ir", "Ir", "Ir", "Ir", "Ir", "Ir", "Ir", "Ir", "Ir", "Ir", "Ir", "Ir", "Ir", "Ir", "Ir", "Ir", "Ir", "Ir", "Ir", "Ir", "Ir"], "positions_angstrom": [[-3.775, 9.238, 5.5], [-3.775, 13.013, 5.5], [0.001, 1.686, 5.5], [0.001, 5.462, 5.5], [0.001, 9.238, 5.5], [-3.775, 7.588, 6.056], [-3.775, 11.364, 6.056], [0.001, 0.037, 6.056], [0.001, 3.813, 6.056], [0.001, 7.588, 6.056], [-1.887, 7.357, 6.418], [-1.887, 11.133, 6.418], [-5.663, 11.133, 6.418], [1.888, 3.582, 6.418], [-1.887, 3.582, 6.418], [-3.775, 7.643, 7.98], [-3.775, 11.419, 7.98], [0.0, 0.092, 7.98], [0.0, 3.867, 7.98], [0.0, 7.643, 7.98], [-1.887, 7.518, 8.373], [-1.887, 11.294, 8.373], [-5.662, 11.294, 8.373], [1.889, 3.743, 8.373], [-1.887, 3.743, 8.373], [-1.888, 9.439, 8.784], [-5.664, 9.439, 8.784], [1.888, 1.888, 8.784], [1.888, 5.664, 8.784], [-1.888, 5.664, 8.784], [-1.857, 7.541, 10.365], [-1.889, 11.319, 10.376], [-5.665, 11.317, 10.351], [1.865, 3.77, 10.388], [-1.856, 3.778, 10.376], [-1.883, 9.418, 10.755], [-5.659, 9.43, 10.745], [-5.688, 13.192, 10.759], [1.914, 5.653, 10.784], [-1.852, 5.649, 10.769], [-3.775, 9.438, 11.174], [-3.785, 13.228, 11.146], [-0.002, 1.866, 11.223], [0.028, 5.694, 11.23], [-3.753, 5.692, 11.169], [-1.909, 9.327, 12.697], [-5.657, 9.476, 12.706], [-5.664, 12.972, 12.717], [1.925, 5.759, 12.774], [-1.865, 5.683, 12.767], [-3.779, 9.429, 13.151], [-3.766, 13.128, 13.094], [0.046, 1.867, 13.241], [0.036, 5.709, 13.208], [-3.782, 5.732, 13.118], [-4.014, 7.535, 13.679], [-3.642, 11.275, 13.652], [-3.871, 14.917, 13.677], [0.248, 3.753, 13.585], [-0.038, 7.64, 13.649], [-0.849, 10.971, 15.715], [-0.238, 8.382, 15.559], [-7.186, 17.234, 15.959], [-4.681, 16.64, 15.93], [-4.034, 14.169, 15.607], [-3.397, 11.604, 15.712], [1.036, 12.868, 15.91], [1.644, 10.327, 15.905], [-5.306, 19.155, 15.966], [-2.84, 18.515, 15.549], [-2.148, 16.027, 15.9], [-1.491, 13.504, 15.89], [-0.454, 12.454, 18.105], [0.152, 9.915, 18.024], [-6.753, 18.742, 18.136], [-4.221, 18.109, 18.124], [-3.6, 15.605, 18.125], [-3.0, 13.077, 18.008], [-2.321, 10.584, 18.014], [2.067, 11.822, 18.124], [-4.868, 20.631, 18.146], [-6.121, 16.213, 18.14], [-1.704, 17.517, 17.971], [-1.08, 14.973, 18.11], [-0.024, 13.905, 20.322], [0.606, 11.388, 20.322], [1.235, 8.871, 20.322], [-3.799, 19.568, 20.322], [-3.17, 17.051, 20.322], [-2.541, 14.534, 20.322], [-1.912, 12.017, 20.322], [-1.282, 9.5, 20.322], [-0.653, 6.983, 20.322], [-5.687, 17.681, 20.322], [-5.058, 15.164, 20.322], [-4.429, 12.646, 20.322], [-0.863, 10.968, 22.536], [-0.233, 8.451, 22.536], [-7.155, 17.261, 22.536], [-4.638, 16.632, 22.536], [-4.009, 14.115, 22.536], [-3.38, 11.598, 22.536], [1.025, 12.856, 22.536], [1.654, 10.339, 22.536], [-5.268, 19.149, 22.536], [-2.75, 18.52, 22.536], [-2.121, 16.003, 22.536], [-1.492, 13.485, 22.536]]}, "structure_relaxed_by_DFT": {"cell_angstrom": [[3.776, 3.776, 0.0], [-7.551, 11.327, 0.0], [0.0, 0.0, 28.036]], "elements": ["O", "O", "O", "O", "O", "Ti", "Ti", "Ti", "Ti", "Ti", "O", "O", "O", "O", "O", "O", "O", "O", "O", "O", "Ti", "Ti", "Ti", "Ti", "Ti", "O", "O", "O", "O", "O", "O", "O", "O", "O", "O", "Ti", "Ti", "Ti", "Ti", "Ti", "O", "O", "O", "O", "O", "O", "O", "O", "O", "O", "Ti", "Ti", "Ti", "Ti", "Ti", "O", "O", "O", "O", "O", "Ir", "Ir", "Ir", "Ir", "Ir", "Ir", "Ir", "Ir", "Ir", "Ir", "Ir", "Ir", "Ir", "Ir", "Ir", "Ir", "Ir", "Ir", "Ir", "Ir", "Ir", "Ir", "Ir", "Ir", "Ir", "Ir", "Ir", "Ir", "Ir", "Ir", "Ir", "Ir", "Ir", "Ir", "Ir", "Ir", "Ir", "Ir", "Ir", "Ir", "Ir", "Ir", "Ir", "Ir", "Ir", "Ir", "Ir", "Ir"], "positions_angstrom": [[-3.775, 9.238, 5.5], [-3.775, 13.013, 5.5], [0.001, 1.686, 5.5], [0.001, 5.462, 5.5], [0.001, 9.238, 5.5], [-3.775, 7.588, 6.056], [-3.775, 11.364, 6.056], [0.001, 0.037, 6.056], [0.001, 3.813, 6.056], [0.001, 7.588, 6.056], [-1.887, 7.357, 6.418], [-1.887, 11.133, 6.418], [-5.663, 11.133, 6.418], [1.888, 3.582, 6.418], [-1.887, 3.582, 6.418], [-3.775, 7.643, 7.98], [-3.775, 11.419, 7.98], [0.0, 0.092, 7.98], [0.0, 3.867, 7.98], [0.0, 7.643, 7.98], [-1.887, 7.518, 8.373], [-1.887, 11.294, 8.373], [-5.662, 11.294, 8.373], [1.889, 3.743, 8.373], [-1.887, 3.743, 8.373], [-1.888, 9.439, 8.784], [-5.664, 9.439, 8.784], [1.888, 1.888, 8.784], [1.888, 5.664, 8.784], [-1.888, 5.664, 8.784], [-1.863, 7.54, 10.357], [-1.913, 11.317, 10.373], [-5.682, 11.316, 10.342], [1.849, 3.764, 10.383], [-1.871, 3.776, 10.368], [-1.926, 9.423, 10.761], [-5.661, 9.437, 10.753], [-5.73, 13.194, 10.766], [1.886, 5.658, 10.782], [-1.829, 5.657, 10.775], [-3.796, 9.419, 11.172], [-3.804, 13.208, 11.146], [-0.024, 1.844, 11.221], [0.016, 5.671, 11.215], [-3.764, 5.693, 11.162], [-1.936, 9.299, 12.691], [-5.667, 9.543, 12.706], [-5.69, 12.964, 12.727], [1.899, 5.796, 12.761], [-1.86, 5.708, 12.775], [-3.796, 9.424, 13.191], [-3.787, 13.132, 13.047], [0.006, 1.842, 13.258], [0.044, 5.709, 13.261], [-3.791, 5.714, 13.052], [-4.097, 7.511, 13.627], [-3.601, 11.313, 13.634], [-3.916, 14.917, 13.635], [0.266, 3.736, 13.624], [-0.048, 7.697, 13.65], [-0.832, 11.017, 15.661], [-0.241, 8.419, 15.601], [-7.178, 17.265, 15.855], [-4.662, 16.687, 15.831], [-4.014, 14.204, 15.604], [-3.396, 11.617, 15.697], [1.031, 12.89, 15.816], [1.657, 10.359, 15.842], [-5.29, 19.182, 15.88], [-2.8, 18.551, 15.592], [-2.136, 16.042, 15.813], [-1.494, 13.528, 15.802], [-0.44, 12.466, 18.001], [0.169, 9.925, 17.958], [-6.736, 18.749, 18.05], [-4.214, 18.116, 18.037], [-3.585, 15.616, 18.032], [-2.975, 13.09, 17.949], [-2.317, 10.587, 17.96], [2.074, 11.829, 18.031], [-4.854, 20.639, 18.059], [-6.111, 16.222, 18.04], [-1.694, 17.516, 17.922], [-1.073, 14.981, 18.012], [-0.012, 13.913, 20.248], [0.617, 11.396, 20.248], [1.246, 8.879, 20.248], [-3.788, 19.577, 20.248], [-3.158, 17.06, 20.248], [-2.529, 14.543, 20.248], [-1.9, 12.026, 20.248], [-1.271, 9.508, 20.248], [-0.641, 6.991, 20.248], [-5.676, 17.689, 20.248], [-5.046, 15.172, 20.248], [-4.417, 12.655, 20.248], [-0.851, 10.977, 22.462], [-0.222, 8.46, 22.462], [-7.144, 17.27, 22.462], [-4.627, 16.64, 22.462], [-3.998, 14.123, 22.462], [-3.368, 11.606, 22.462], [1.037, 12.864, 22.462], [1.666, 10.347, 22.462], [-5.256, 19.157, 22.462], [-2.739, 18.528, 22.462], [-2.11, 16.011, 22.462], [-1.48, 13.494, 22.462]]}, "run_times": ["search of a film's placings with PET-MAD (108 atoms): 66 s on 16 vCPUs (AMD EPYC).", "r²SCAN+rVV10 relaxation of a slab, 5 runs (48 to 108 atoms): 21 to 459 s each on 16 vCPUs (AMD EPYC).", "r²SCAN+rVV10 levels of a slab (108 atoms): 76 s on 16 vCPUs (AMD EPYC)."]}